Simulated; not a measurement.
{"formula": "SrZn2P2", "space_group": "I4/mmm", "property": "spin–orbit splittings at the band edges", "method": {"name": "r²SCAN with spin–orbit coupling", "program": "dft", "known_error": "In our tests on 11 semiconductors with no atom heavier than tellurium, r²SCAN's split-off energies were typically 5% under the measured ones (in Carrier and Wei, arXiv:cond-mat/0403409), while its gaps are usually too narrow, and its spin splittings have had only one test against measurement (Sakano et al., arXiv:1205.3005)."}, "notes": ["The bands, and so the gap, were made self-consistent with spin–orbit coupling, with no atom moved.", "The crystal has an inversion, which with time reversal keeps every level twofold, so no band's spins are split.", "Coordinates of k are in the reciprocal axes of the conventional cell."], "structure": {"cell": {"a": 3.924, "c": 12.994}, "sites": [["Sr", "2a", 0, 0, 0], ["Zn", "4d", 0, 0.5, 0.25], ["P", "4e", 0, 0, 0.364]], "relaxed_in": "r²SCAN", "starting_structure": "a calculated one from the Alexandria database"}, "values": {"r²SCAN_gap_without_the_coupling_eV": 0.52, "r²SCAN_gap_with_the_coupling_eV": 0.52, "valence_top_at": "Γ", "conduction_bottom_at": "zone-boundary point k = (0, 0, 1)", "valence_spin_splitting_meV": 0, "valence_spin_splitting_coefficient_α_eV_Å": 0, "conduction_spin_splitting_meV": 0, "conduction_spin_splitting_coefficient_α_eV_Å": 0}, "measured": ["Measured on SrZn2P2 (P-3m1): band gap 1.7 eV (powder, diffuse reflectance).", "Measured on SrZn2P2 (P-3m1): optical gap 1.7 eV (an indirect gap, at an unstated temperature, from a diffuse-reflectance Tauc plot, on a powder)."], "ground_state": {"method": "r²SCAN", "program": "dft", "energy_above_hull_meV_per_atom": 87, "magnetic_order": "none"}, "notes_on_the_results": {"notes": ["Without the coupling, neither edge is a threefold level that lies clear of the other bands, so no split-off energy is given.", "The remaining notes are on the crystal's structure and ground state.", "The crystal lies 87 meV per atom above another structure of this formula, one from the Materials Project in space group P-3m1.", "At its size, the gap in r²SCAN is typically 20 to 40% too narrow, by our tests, and can be under half the real one."]}, "run_times": {"this_property": ["r²SCAN+SOC single point with band energies (5 atoms, 147 k-points, with a search for the band edges over many further k-points): 7 s on 16 vCPUs (Intel Xeon)."]}}